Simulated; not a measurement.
{"material": "Au(111) on PtSi(111) (MnP structure)", "family": "metal films on silicides and a germanide", "design": {"metal": "Au(111)", "substrate": "PtSi(111)"}, "interface": "Au(111) on PtSi(111) (MnP structure)", "metal_structure": "fcc", "model": "A clean film on a clean face, at 0 K. It is strained to a common cell with at least six of its atoms to a layer, and never to a smaller one or a multiple of that, even where the two lattices match, so it usually meets the face at many different sites. The work of adhesion is the work to part them, or twice the metal's surface energy if that is less. The contact angle follows from it by the Young–Dupré equation.", "method": "r²SCAN+rVV10 with PAW at 450 eV, in the DFT code. The learned potential PET-MAD searched for the face's reconstruction and the film's placing, and DFT relaxed the lowest that it found, with the ceramic's lower half held and the film's outer layers rigid. There is no dipole correction. The metal's surface energy is for the film's own strain, by r²SCAN+rVV10, with its own PAW datasets and a smooth cutoff centred on 420 eV. The crystal was strained in the plane as the film is, and its planes' spacing was relaxed. A slab of eight such planes, with one cell in the plane and so no room to reconstruct, was relaxed along its normal, and counted from that crystal. Left free, its planes had moved sideways by under 0.5 Å. With no strain that method gives 1.21 J/m², against 1.22 at 450 eV in the DFT code. Each material's crystal, the ceramic's surface energy and an insulator's band edges were calculated once beforehand, and aren't among this design's timed runs. The crystals and edges are from the DFT code, and a surface energy whose method isn't given above is from the DFT code.", "check_against_measurements": {"summary": "No measurement of wetting was found for these crystals, so the values are unchecked. On insulating oxides and halides, the same method's changes were 0.73 J/m² off, against 0.84 for predicting none.", "properties": {}}, "caution": "Some of these results are doubtful; see the notes after them.", "work_of_adhesion_J_per_m2": 2.44, "work_to_part_J_per_m2": 2.44, "work_to_part_before_sides_relax_J_per_m2": 2.8, "work_to_part_by_PET_MAD_J_per_m2": 1.78, "given_back_as_sides_relax_J_per_m2": {"film": 0.23, "ceramic": 0.13}, "contact_angle_degrees": 47, "metal_surface_energy_J_per_m2": 1.45, "ceramic_surface_energy_mean_of_both_faces_J_per_m2": 1.62, "first_layer_above_highest_ceramic_atom_angstrom": 1.73, "first_layer_to_nearest_ceramic_atom": {"Au–Pt": {"least_angstrom": 2.68, "mean_angstrom": 2.85, "film_atoms": 11, "film_atoms_near_the_least": 10, "near_means_within_angstrom": 0.35}, "Au–Si": {"least_angstrom": 2.37, "mean_angstrom": 2.69, "film_atoms": 11, "film_atoms_near_the_least": 8, "near_means_within_angstrom": 0.35}}, "in_the_top_angstrom_of_a_cell_of_the_bare_face": "3 Pt and 3 Si", "area_angstrom2": 88.7, "film_principal_strains": [0.0651, 0.0401], "angle_as_laid_between_film_shortest_in_plane_bond_and_face_shortest_repeat_degrees": 23.6, "k_mesh": [3, 3, 1], "crystals": ["PtSi is indexed in Pnma, with a = 5.602 Å, b = 3.598 Å, c = 5.934 Å, as DFT relaxed it. It started from the Crystallography Open Database's entry 2106969, which PET-MAD relaxed first."], "structure_relaxed_by_PET_MAD": {"cell_angstrom": [[4.714, 6.662, 0.0], [-8.603, 6.662, 0.0], [0.0, 0.0, 29.382]], "elements": ["Pt", "Pt", "Si", "Si", "Pt", "Pt", "Si", "Si", "Si", "Si", "Pt", "Pt", "Si", "Si", "Pt", "Pt", "Pt", "Pt", "Si", "Si", "Pt", "Pt", "Si", "Si", "Si", "Si", "Pt", "Pt", "Si", "Si", "Pt", "Pt", "Pt", "Pt", "Si", "Si", "Pt", "Pt", "Si", "Si", "Si", "Si", "Pt", "Pt", "Si", "Si", "Pt", "Pt", "Pt", "Pt", "Si", "Si", "Pt", "Pt", "Si", "Si", "Si", "Si", "Pt", "Pt", "Si", "Si", "Pt", "Pt", "Au", "Au", "Au", "Au", "Au", "Au", "Au", "Au", "Au", "Au", "Au", "Au", "Au", "Au", "Au", "Au", "Au", "Au", "Au", "Au", "Au", "Au", "Au", "Au", "Au", "Au", "Au", "Au", "Au", "Au", "Au", "Au", "Au", "Au", "Au", "Au", "Au", "Au", "Au", "Au", "Au", "Au", "Au", "Au"], "positions_angstrom": [[-0.291, 6.49, 5.5], [-6.949, 6.49, 5.5], [4.056, 5.944, 5.728], [-2.602, 5.944, 5.728], [-4.398, 7.597, 6.179], [2.261, 7.597, 6.179], [-2.742, 9.343, 6.113], [-0.798, 2.681, 6.113], [-7.005, 8.749, 5.836], [-0.347, 8.749, 5.836], [-5.365, 10.369, 6.345], [-3.42, 3.707, 6.345], [1.461, 5.281, 6.524], [-5.198, 5.281, 6.524], [-1.035, 4.694, 7.447], [-2.98, 11.356, 7.447], [-0.052, 0.835, 7.76], [-1.996, 7.497, 7.76], [-4.476, 7.166, 8.471], [2.183, 7.166, 8.471], [-6.3, 8.762, 8.751], [0.358, 8.762, 8.751], [-4.817, 10.656, 8.802], [-2.872, 3.994, 8.802], [-0.197, 2.941, 8.902], [-2.142, 9.603, 8.902], [1.311, 4.856, 9.015], [-5.347, 4.856, 9.015], [-0.482, 6.468, 9.291], [-7.14, 6.468, 9.291], [3.64, 6.087, 10.049], [-3.018, 6.087, 10.049], [-3.956, 8.806, 10.445], [-1.996, 2.158, 10.397], [-6.411, 8.425, 11.183], [0.245, 8.434, 11.179], [0.386, 3.396, 11.377], [-1.555, 10.067, 11.406], [1.865, 5.37, 11.579], [-4.779, 5.341, 11.581], [-4.07, 10.937, 11.59], [-2.103, 4.27, 11.58], [-0.584, 6.122, 11.65], [-7.262, 6.138, 11.657], [-2.394, 7.745, 11.971], [-0.521, 1.085, 11.994], [-5.05, 7.348, 12.952], [1.697, 7.445, 12.821], [-5.887, 10.25, 13.001], [-3.88, 3.572, 13.013], [0.215, 3.054, 13.812], [-1.707, 9.698, 13.846], [-3.492, 11.34, 14.044], [-1.487, 4.698, 14.081], [-6.757, 6.487, 14.534], [0.221, 6.185, 14.757], [2.543, 5.539, 14.475], [-3.981, 5.552, 14.418], [-2.546, 7.456, 14.32], [-0.603, 0.747, 14.348], [-4.325, 9.126, 14.668], [-2.338, 2.469, 14.846], [-6.724, 8.76, 15.14], [0.031, 8.503, 15.031], [-3.445, 3.192, 17.096], [-3.744, 6.211, 16.861], [-6.791, 6.868, 17.073], [-0.748, 1.943, 16.949], [-1.798, 8.333, 17.034], [-4.538, 9.167, 17.043], [-7.07, 10.594, 17.097], [-1.123, 5.004, 16.908], [-5.761, 4.466, 15.837], [-4.765, 12.274, 16.668], [1.099, 6.844, 17.076], [-2.631, 1.684, 19.286], [-2.923, 4.8, 19.263], [-5.695, 5.808, 19.268], [-8.527, 7.066, 19.234], [-0.562, 6.61, 19.283], [-3.335, 7.804, 19.272], [-6.127, 8.907, 19.287], [-0.227, 3.527, 19.275], [-0.731, 9.631, 19.218], [-3.499, 10.809, 19.127], [-6.248, 12.066, 19.263], [-1.676, 0.274, 21.515], [-1.954, 3.302, 21.515], [-4.729, 4.513, 21.515], [-7.504, 5.724, 21.515], [0.542, 5.119, 21.515], [-2.233, 6.33, 21.515], [-5.008, 7.541, 21.515], [-7.783, 8.753, 21.515], [0.263, 8.147, 21.515], [-2.512, 9.358, 21.515], [-5.287, 10.57, 21.515], [-3.711, 3.1, 23.882], [-3.99, 6.128, 23.882], [-6.765, 7.34, 23.882], [-0.937, 1.889, 23.882], [-1.494, 7.945, 23.882], [-4.269, 9.156, 23.882], [-7.044, 10.368, 23.882], [-1.215, 4.917, 23.882], [-6.486, 4.311, 23.882], [-4.547, 12.185, 23.882], [1.281, 6.734, 23.882]]}, "structure_relaxed_by_DFT": {"cell_angstrom": [[4.714, 6.662, 0.0], [-8.603, 6.662, 0.0], [0.0, 0.0, 29.382]], "elements": ["Pt", "Pt", "Si", "Si", "Pt", "Pt", "Si", "Si", "Si", "Si", "Pt", "Pt", "Si", "Si", "Pt", "Pt", "Pt", "Pt", "Si", "Si", "Pt", "Pt", "Si", "Si", "Si", "Si", "Pt", "Pt", "Si", "Si", "Pt", "Pt", "Pt", "Pt", "Si", "Si", "Pt", "Pt", "Si", "Si", "Si", "Si", "Pt", "Pt", "Si", "Si", "Pt", "Pt", "Pt", "Pt", "Si", "Si", "Pt", "Pt", "Si", "Si", "Si", "Si", "Pt", "Pt", "Si", "Si", "Pt", "Pt", "Au", "Au", "Au", "Au", "Au", "Au", "Au", "Au", "Au", "Au", "Au", "Au", "Au", "Au", "Au", "Au", "Au", "Au", "Au", "Au", "Au", "Au", "Au", "Au", "Au", "Au", "Au", "Au", "Au", "Au", "Au", "Au", "Au", "Au", "Au", "Au", "Au", "Au", "Au", "Au", "Au", "Au", "Au", "Au"], "positions_angstrom": [[-0.291, 6.49, 5.5], [-6.949, 6.49, 5.5], [4.056, 5.944, 5.728], [-2.602, 5.944, 5.728], [-4.398, 7.597, 6.179], [2.261, 7.597, 6.179], [-2.742, 9.343, 6.113], [-0.798, 2.681, 6.113], [-7.005, 8.749, 5.836], [-0.347, 8.749, 5.836], [-5.365, 10.369, 6.345], [-3.42, 3.707, 6.345], [1.461, 5.281, 6.524], [-5.198, 5.281, 6.524], [-1.035, 4.694, 7.447], [-2.98, 11.356, 7.447], [-0.052, 0.835, 7.76], [-1.996, 7.497, 7.76], [-4.476, 7.166, 8.471], [2.183, 7.166, 8.471], [-6.3, 8.762, 8.751], [0.358, 8.762, 8.751], [-4.817, 10.656, 8.802], [-2.872, 3.994, 8.802], [-0.197, 2.941, 8.902], [-2.142, 9.603, 8.902], [1.311, 4.856, 9.015], [-5.347, 4.856, 9.015], [-0.482, 6.468, 9.291], [-7.14, 6.468, 9.291], [3.64, 6.087, 10.049], [-3.018, 6.087, 10.049], [-3.946, 8.807, 10.422], [-2.002, 2.174, 10.384], [-6.424, 8.448, 11.159], [0.235, 8.461, 11.165], [0.378, 3.412, 11.369], [-1.576, 10.084, 11.409], [1.862, 5.374, 11.555], [-4.794, 5.344, 11.559], [-4.079, 10.932, 11.575], [-2.106, 4.284, 11.576], [-0.59, 6.145, 11.636], [-7.291, 6.157, 11.65], [-2.408, 7.746, 11.936], [-0.542, 1.093, 11.958], [-5.079, 7.352, 12.907], [1.677, 7.442, 12.8], [-5.903, 10.238, 12.969], [-3.892, 3.566, 12.976], [0.2, 3.074, 13.792], [-1.717, 9.694, 13.839], [-3.518, 11.329, 14.016], [-1.526, 4.696, 14.059], [-6.783, 6.466, 14.5], [0.2, 6.155, 14.731], [2.522, 5.525, 14.433], [-3.997, 5.549, 14.381], [-2.56, 7.449, 14.26], [-0.618, 0.734, 14.29], [-4.327, 9.107, 14.608], [-2.349, 2.452, 14.786], [-6.743, 8.731, 15.078], [0.023, 8.478, 14.993], [-3.434, 3.238, 17.004], [-3.8, 6.261, 16.802], [-6.846, 6.869, 17.007], [-0.833, 1.903, 16.882], [-1.838, 8.344, 16.936], [-4.535, 9.225, 16.963], [-7.085, 10.579, 17.022], [-1.146, 5.019, 16.845], [-5.778, 4.452, 15.812], [-4.742, 12.228, 16.621], [1.145, 6.812, 16.998], [-2.671, 1.689, 19.166], [-2.918, 4.83, 19.153], [-5.67, 5.81, 19.141], [-8.558, 7.087, 19.134], [-0.583, 6.649, 19.14], [-3.362, 7.836, 19.16], [-6.158, 8.887, 19.152], [-0.253, 3.534, 19.146], [-0.737, 9.647, 19.069], [-3.452, 10.854, 19.0], [-6.231, 12.049, 19.155], [-1.684, 0.281, 21.346], [-1.963, 3.309, 21.346], [-4.738, 4.52, 21.346], [-7.512, 5.732, 21.346], [0.533, 5.126, 21.346], [-2.241, 6.337, 21.346], [-5.016, 7.548, 21.346], [-7.791, 8.76, 21.346], [0.255, 8.154, 21.346], [-2.52, 9.365, 21.346], [-5.295, 10.577, 21.346], [-3.72, 3.107, 23.713], [-3.998, 6.135, 23.713], [-6.773, 7.347, 23.713], [-0.945, 1.896, 23.713], [-1.502, 7.952, 23.713], [-4.277, 9.164, 23.713], [-7.052, 10.375, 23.713], [-1.224, 4.924, 23.713], [-6.494, 4.318, 23.713], [-4.556, 12.192, 23.713], [1.273, 6.741, 23.713]]}, "notes_on_the_results": {"warnings": ["To fit the cell, the film's area is enlarged by over 5%. The metal's surface energy is that strained film's. The comparison with measurements used unstrained ones, so it doesn't test this one.", "The work to part, the contact angle and any cap on the work of adhesion are the strained film's too. A thick film or a drop would shed the strain, and its values would need a less strained cell."]}, "run_times": ["search of a film's placings with PET-MAD (108 atoms): 100 s on 16 vCPUs (AMD EPYC).", "r²SCAN+rVV10 relaxation of a slab, 5 runs (44 to 108 atoms): 49 to 709 s each on 16 vCPUs (AMD EPYC).", "r²SCAN+rVV10 relaxation of a metal's crystal and slab, 4 runs (8 atoms): 27 to 82 s each on 16 vCPUs (Intel Xeon)."]}